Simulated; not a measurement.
{"material": "amorphous Sb₃₂Se₆₈", "nominal_atomic_percent": {"Sb": 32.0, "Se": 68.0}, "how_its_cells_were_made": "A learned potential (a NEP) made 4 melts of about 100 atoms. Molecular dynamics on the forces of r²SCAN+rVV10, by our DFT code at Γ and a low cutoff, cooled them from 1200 to 300 K at 14 K/ps, under 0.3 GPa. The same functional and build, without spin, then relaxed each glass's atoms and volume at 0 K. The load was chosen to bring six trial glasses near their measured densities when a learned potential cooled them. So fast a quench leaves more disorder than a real glass has, and keeps some of its melt's bonds. The composition may really crystallise or unmix.", "cells": 4, "density": {"method": "The volume that r²SCAN+rVV10 gave in our DFT code, after its own quench.", "known_error": "It wasn't checked against measurements of glasses with Sb or Te.", "g_per_cm3": 4.93}, "thermal_conductivity": {"method": "Calculated by the harmonic theory of Allen and Feldman, in r²SCAN+rVV10 without spin, by our plane-wave PAW DFT code. That relaxed each cell's atoms again at its volume, to 0.003 eV/Å, and found its force constants by perturbation theory, at 300 eV and Γ. They were interpolated to 4×4×4 wavevectors, with the long-ranged forces of the Born charges. A mode's diffusivity sums its couplings to the others by the heat flux, and we gave that sum's delta function a Gaussian's standard deviation of 0.32 to 0.33 meV, which is four spacings of the lower half of the modes. The modes have Bose–Einstein statistics, and the structure is frozen at every temperature. Anharmonicity, the long free paths of sound waves, any electrons' heat and a film's interfaces are left out.", "known_error": "It usually reads low, and it failed its check on changes. For about 35 chalcogenide glasses and films at room temperature, it gave a median of about 0.75 of the measured value, and 0.6 to 1.15 for eight in ten. Most bulk selenides read about 0.7, as did Ge₂Sb₂Te₅, the best-measured film, while one laboratory's films and two Te-rich glasses mostly read high. It followed the changes among bulk Ge–Ga–Se glasses, but among like tellurides it did worse than assuming none. Other temperatures are unchecked, and many such glasses soften or crystallise below 600 K. Those checks were on cells that learned potentials had cooled, and none has tested cells that DFT cooled.", "numerical_tests": "In tests on about ten chalcogenide cells, another k-point moved the value at 300 K by up to 4%, and the recommended 500 eV by about 1% at most. Leaving out the Born charges' forces lowered it by 2 to 6%. VASP's force constants, with our own sum, gave 7% more in one cell. Twice the atoms moved GeSe₂'s by −1 ± 3%.", "cautions": ["Some of these results are doubtful; see the notes after them."], "at_300_k_w_per_m_k": 0.158, "its_standard_error_over_the_cells": 0.008, "by_cell_at_300_k_w_per_m_k": {"1": 0.138, "2": 0.164, "3": 0.154, "4": 0.175}, "thermal_diffusivity_at_300_k_mm2_per_s": 0.123, "by_temperature_w_per_m_k": {"100 K": 0.142, "150 K": 0.151, "200 K": 0.155, "250 K": 0.157, "300 K": 0.158, "400 K": 0.159, "500 K": 0.159, "600 K": 0.159}, "notes_on_the_results": {"cautions": ["In cell 4, some interpolated modes away from Γ are imaginary, and are left out.", "In cell 4, halving or doubling the Gaussian changes the value at 300 K by 14%.", "In cell 4, halving or doubling the Gaussian changes the value at 100 K by 16%."]}}, "thermodynamics": {"method": "Our harmonic sums over the same r²SCAN+rVV10 modes of our DFT code, at constant volume.", "known_error": "They weren't checked against measurements. They leave out anharmonicity, expansion, the glass transition and the configurational entropy.", "heat_capacity_j_per_g_k": {"100 K": 0.205, "150 K": 0.235, "200 K": 0.248, "250 K": 0.255, "300 K": 0.259, "400 K": 0.264, "500 K": 0.266, "600 K": 0.267}, "vibrational_entropy_at_300_k_j_per_k_and_mole_of_atoms": 45.3, "zero_point_energy_mev_per_atom": 22.2}, "vibrations": {"method": "Our sums over the same harmonic r²SCAN+rVV10 modes and Allen–Feldman diffusivities of our DFT code, with the cells pooled. A participation ratio is 1 where all atoms share a mode's energy equally.", "known_error": "They weren't checked against measurements. In four cells of various glasses, VASP's wavenumbers agreed within about 5 cm⁻¹ (root mean square). So small a cell describes the lowest band poorly, and overstates a localised mode's participation ratio.", "columns": ["per cent of the modes", "their mean diffusivity in mm²/s", "per cent of the conductivity at 300 K", "their mean participation ratio at Γ", "per cent of the infrared intensity at Γ, by the Born charges of every cell"], "by_wavenumber_per_cm": {"0 to 20": [3.6, 0.432, 13.0, 0.41, 0.3], "20 to 40": [10.7, 0.263, 23.8, 0.5, 2.1], "40 to 60": [12.6, 0.188, 19.8, 0.5, 3.8], "60 to 80": [13.2, 0.137, 15.1, 0.45, 5.5], "80 to 100": [10.8, 0.097, 8.7, 0.39, 7.9], "100 to 120": [8.3, 0.066, 4.5, 0.26, 6.1], "120 to 140": [2.6, 0.043, 0.9, 0.11, 3.4], "140 to 160": [2.6, 0.031, 0.6, 0.08, 10.6], "160 to 180": [5.4, 0.064, 2.7, 0.19, 20.6], "180 to 200": [9.8, 0.067, 5.2, 0.25, 23.3], "200 to 220": [10.0, 0.058, 4.5, 0.25, 10.3], "220 to 240": [5.6, 0.027, 1.2, 0.13, 4.5], "240 to 260": [2.4, 0.003, 0.1, 0.04, 1.0], "260 to 280": [2.4, 0.002, 0.0, 0.03, 0.8], "280 to 300": [0.2, 0.0, 0.0, 0.03, 0.0]}}, "dielectric_response": {"method": "Perturbation theory in r²SCAN+rVV10 by our DFT code, on one shifted k-point, with the ions' part from the harmonic modes at Γ. One soft mode can dominate that part in a cell, so these are medians over every cell.", "known_error": "These weren't checked against measurements, and defect levels in a quenched cell's gap can inflate them. In 99 chalcogenide cells the electronic constant was a median 6% above that of a method in VASP, and the static one 9%. In cells 3 and 4, the program warned that the k-points may be too few for this response.", "electronic_dielectric_constant": 9.62, "static_dielectric_constant": 21.0, "mean_born_charges_e": {"Sb": 3.01, "Se": -1.42}}, "run_times": ["r²SCAN+rVV10 dynamics in our DFT code, for one of a quench's four stages, 16 runs (100 atoms): 2,436 to 10,762 s each on 16 vCPUs (AMD EPYC, Intel Xeon).", "r²SCAN+rVV10 relaxation in our DFT code, 4 runs (100 atoms): 344 to 625 s each on 8 vCPUs (Intel Xeon).", "r²SCAN+rVV10 relaxation, perturbation theory with a field and Allen–Feldman sums in our DFT code, 4 runs (100 atoms): 793 to 3,055 s each on 16 vCPUs (Intel Xeon)."]}